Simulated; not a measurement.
{"formula": "RbLiSnS2", "space_group": "C2/m", "property": "electric field gradients and quadrupole couplings", "method": {"name": "r²SCAN+rVV10", "program": "dft", "known_error": "In our tests on 74 crystals, 83 quadrupole couplings of various elements lay typically 10% from the measured ones, and within 25% four times in five, though small ones can be far off."}, "notes": ["The gradients are for atoms at rest. Vzz is the tensor's principal value of largest size. A coupling is the size of eQVzz/h, for the isotope's tabulated quadrupole moment Q (Stone, IAEA, INDC(NDS)-0833, 2021). A site's number counts its element's sites in the structure's order.", "Spin–orbit coupling is left out, which can move the gradients at and beside Sn. In our tests it moved some heavy elements' by next to nothing, and Bi's in Bi₂Se₃ by over half.", "The remaining notes are on the crystal's structure and ground state.", "The gap in r²SCAN+rVV10 is typically 20 to 30% too narrow, by our tests."], "caution": "Some of these results are doubtful; see the notes after them.", "values": {"sites": {"Rb": {"Vzz_1e21_V_per_m2": -5.29, "asymmetry": 0.2, "isotope": "87Rb", "quadrupole_coupling_size_MHz": 17.1, "highest_NQR_line_MHz": 8.6}, "Li": {"Vzz_1e21_V_per_m2": 0.049, "asymmetry": 0.92, "Vzz_axis": "towards a neighbouring S", "isotope": "7Li", "quadrupole_coupling_size_MHz": 0.048, "highest_NQR_line_MHz": 0.027}, "Sn": {"Vzz_1e21_V_per_m2": -18.2, "asymmetry": 0.26}, "S1": {"Vzz_1e21_V_per_m2": -9.86, "asymmetry": 0.6, "isotope": "33S", "quadrupole_coupling_size_MHz": 16.5, "highest_NQR_line_MHz": 8.76}, "S2": {"Vzz_1e21_V_per_m2": 8.8, "asymmetry": 0.07, "isotope": "33S", "quadrupole_coupling_size_MHz": 14.8, "highest_NQR_line_MHz": 7.39}}}, "structure": {"cell": {"a": 15.264, "b": 3.972, "c": 9.264, "beta": 107.07}, "sites": [["Rb", "4i", 0.1399, 0, 0.2545], ["Li", "4i", 0.2022, 0, 0.9082], ["Sn", "4i", 0.4343, 0, 0.3167], ["S", "4i", 0.1637, 0, 0.6321], ["S", "4i", 0.3653, 0, 1.0339]], "relaxed_in": "r²SCAN+rVV10", "starting_structure": "a calculated one from the Alexandria database"}, "ground_state": {"method": "r²SCAN+rVV10", "program": "dft", "energy_above_hull_meV_per_atom": 30, "magnetic_order": "none"}, "notes_on_the_results": {"notes": ["Where the asymmetry is near 1, Vzz's sign and axis say little.", "The remaining notes are on the crystal's structure and ground state.", "The crystal's relaxation moved far from the starting structure."]}, "run_times": {"this_property": ["r²SCAN+rVV10 single point with electric field gradients (10 atoms, 144 k-points): 5 s on 16 vCPUs (AMD EPYC)."]}}